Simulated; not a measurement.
{"formula": "Ca3HfRh4", "space_group": "P4/mmm", "property": "relaxed structure and formation energy", "method": {"name": "r²SCAN", "program": "dft", "known_error": "On alloys and other crystals with few anions or none in our tests, it missed measured formation enthalpies by 0.05 eV per atom and volumes by 1.5% on average. Its competing phases and elements may have used any of our builds. Put on one zero, their energies agreed within 0.13 meV per atom in nine of ten, but about one magnetic run in fifty ended in another state."}, "notes": ["A learned potential took the relaxation's first steps, and DFT finished it. No distortion of lower symmetry was looked for, except any that an order of spins or orbitals brings, so the crystal may be unstable against one.", "The values with spin–orbit coupling rest on a further run, with no atom moved. All the others leave it out.", "The hull is built from a list of measured and predicted phases of these elements, in the same method. Most of those were relaxed by a learned potential and then loosely by DFT, which in a few left the potential's cell as it was.", "In our tests the cohesive energies of 22 transition metals missed by 0.4 eV per atom on average, and a compound carries its elements' errors in proportion.", "The states at the Fermi level are averaged over about 0.1 eV.", "A label such as Ca1 counts that element's sites, in the structure's order.", "The formation energy is relative to fcc Ca, hcp Hf and fcc Rh.", "Our list of phases has no other structure of this formula, so none was compared."], "structure": {"cell": {"a": 3.3, "c": 13.904}, "sites": [["Ca", "1a", 0, 0, 0], ["Ca", "2g", 0, 0, 0.2506], ["Hf", "1b", 0, 0, 0.5], ["Rh", "2h", 0.5, 0.5, 0.127], ["Rh", "2h", 0.5, 0.5, 0.394]], "relaxed_in": "r²SCAN", "before_relaxation": {"source": "a calculated one from the Alexandria database", "space_group": "P4/mmm", "cell": {"a": 3.342, "c": 13.833}, "sites": [["Ca", "1a", 0, 0, 0], ["Ca", "2g", 0, 0, 0.2498], ["Hf", "1b", 0, 0, 0.5], ["Rh", "2h", 0.5, 0.5, 0.1276], ["Rh", "2h", 0.5, 0.5, 0.3939]]}}, "values": {"formation_energy_eV_per_atom": -0.525, "energy_above_hull_meV_per_atom": 61, "cohesive_energy_eV_per_atom": 4.82, "band_gap_eV": 0.0, "states_at_fermi_level_per_eV_per_atom": 0.4, "unenhanced_sommerfeld_coefficient_mJ_per_K2_per_mol_of_atoms": 0.94, "density_g_per_cm3": 7.79, "volume_Å3_per_atom": 18.92, "magnetic_order": "none", "formation_energy_with_spin_orbit_eV_per_atom": -0.524, "band_gap_with_spin_orbit_eV": 0.0, "states_at_fermi_level_with_spin_orbit_per_eV_per_atom": 0.4, "dimensions_of_bonding": 3, "is_polar": false, "nearest_neighbours_Å": {"Hf–Rh": 2.76, "Ca–Rh": 2.9}, "neighbours": {"Ca1": "8 Rh at 2.93 Å and 4 Ca at 3.30 Å", "Ca2": "8 Rh (4 at 2.90 and 4 at 3.07 Å) and 4 Ca at 3.30 Å", "Hf": "8 Rh at 2.76 Å and 4 Hf at 3.30 Å", "Rh1": "8 Ca (4 at 2.90 and 4 at 2.93 Å) and 4 Rh at 3.30 Å", "Rh2": "4 Hf at 2.76 Å, 5 Rh (1 at 2.95 and 4 at 3.30 Å) and 4 Ca at 3.07 Å"}, "shortest_distances_of_other_pairs_Å": {"Ca–Hf": 3.47}, "lowest_mixture_of_other_formulas": [{"formula": "CaHfRh2", "space_group": "P4/mmm", "share_of_atoms": 0.5, "formation_energy_eV_per_atom": -0.776, "structure_is_from": "OQMD"}, {"formula": "CaRh2", "space_group": "P6_3/mmc", "share_of_atoms": 0.281, "formation_energy_eV_per_atom": -0.448, "structure_is_by_analogy": true}, {"formula": "Ca5Rh2", "space_group": "C2/c", "share_of_atoms": 0.219, "formation_energy_eV_per_atom": -0.333, "structure_is_from": "Alexandria"}], "energy_above_that_mixture_meV_per_atom": 61}, "notes_on_the_results": {"notes": ["No lower state came from starting with parallel spins."]}, "run_times": {"relaxation_and_ground_state": ["The learned potential PET-MAD, first guess at the structure, which DFT may not use (8 atoms): 14 s on 4 vCPUs (AMD EPYC).", "r²SCAN single point, 5 runs (8 atoms): from 7 s (256 k-points, light settings) to 21 s (576 k-points) on 4 vCPUs (AMD EPYC), summing to 73 s.", "r²SCAN relaxation (8 atoms, 256 k-points, 5 steps): 20 s on 4 vCPUs (AMD EPYC).", "r²SCAN relaxation (8 atoms, 576 k-points, 5 steps): 12 s on 16 vCPUs (AMD EPYC).", "r²SCAN single point with band energies (8 atoms, 288 k-points, bands at 162 k-points): 31 s on 4 vCPUs (AMD EPYC).", "r²SCAN single point with density of states (8 atoms, 243 k-points, 1,944-point k-mesh for the density of states): 17 s on 4 vCPUs (AMD EPYC).", "r²SCAN+SOC single point with density of states (8 atoms, 243 k-points, 1,944-point k-mesh for the density of states): 29 s on 16 vCPUs (AMD EPYC).", "Together these used 21 vCPU-minutes."]}}